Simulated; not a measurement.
{"formula": "MgNiRhSn", "space_group": "F-43m", "property": "optical response and colour of a metal", "method": {"name": "r²SCAN", "program": "dft", "known_error": "In our tests on 21 metals, its reflectance near 633 nm missed the measured one by 4 percentage points in the median, but by 19 to 28 in copper, TiN and AuAl₂, and in an earlier test by 38 in VN."}, "notes": ["The spectrum is that of independent particles, without local fields or spin–orbit coupling. The free electrons' damping isn't calculated, but taken as 0.1 eV. The transitions between bands are smeared by 0.1 eV, and their lifetimes, which would smooth peaks and dips, are left out.", "A reflectance is a flat surface's at normal incidence, and the colour is that of its mirror reflection in daylight. They and ε are means over polarisations. The film is free-standing and has that mean ε, and the sunlight is AM1.5G. The sphere is far smaller than the wavelength, and a value for a range is a mean over photon energy. The dip is the lowest clear local minimum from 390 to 750 nm, and its place is only rough.", "The lowest plasmon is taken as the first energy at which ε₁ rises through zero with an ε₂ under 2, or under 5 if that zero is sharp. The strongest peak of energy loss can lie far higher. Over 8 eV ε₁ often grazes zero, so the plasmon can be many eV wide, and another zero could have counted. Its energy hasn't been tested against measurement."], "structure": {"cell": {"a": 6.219}, "sites": [["Mg", "4a", 0, 0, 0], ["Ni", "4c", 0.25, 0.25, 0.25], ["Rh", "4d", 0.75, 0.75, 0.75], ["Sn", "4b", 0.5, 0.5, 0.5]], "relaxed_in": "r²SCAN", "starting_structure": "a calculated one from the Open Quantum Materials Database"}, "values": {"unscreened_plasma_energy_of_free_electrons_eV": 5.95, "lowest_plasmon_eV": 15.59, "interband_onset_eV": null, "reflectance_percent": {"450 nm": 38, "550 nm": 43, "633 nm": 46, "650 nm": 46}, "permittivity_at_633_nm": {"ε1": -0.78, "ε2": 12}, "dip_in_reflectance": {"wavelength_nm": 430, "reflectance_percent": 37}, "interband_ε2": {"0.5 eV": 22, "0.75 eV": 9.8, "1 eV": 9.4, "1.25 eV": 9.6, "1.5 eV": 10, "2 eV": 11, "3 eV": 9.9, "5 eV": 7.9}, "plasmonic_quality_−ε1/ε2_at_633_nm": 0.07, "colour_CIELAB": {"L*": 72, "a*": 1, "b*": 6, "C*": 6}, "sunlight_absorbed_by_an_opaque_piece_percent": 43, "daylight_through_a_10_nm_film_percent": 39, "absorption_of_a_small_sphere_in_water_um2_per_um3": {"400 to 700 nm": 21, "700 to 1350 nm": 9.5}, "mean_interband_ε2_from_800_to_2500_nm": 11}, "ground_state": {"method": "r²SCAN", "program": "dft", "energy_above_hull_meV_per_atom": 52, "magnetic_order": "none"}, "notes_on_the_results": {"notes": ["The mean ε₁ first rises through zero at 2.29 eV, but with an ε₂ of 10 that is too damped to count as a plasmon. The lowest zero that is sharp, or has little loss, is the plasmon at 15.59 eV.", "Up to 8 eV, the mean ε₂ of the transitions between bands has a local peak of 9.8 at 7.0 eV. It is already over 1 at 0.3 eV, the lowest energy that is looked at, so no onset is given. A clear window, in which it stays under 1 just above the plasmon, is looked for only where the plasmon lies under 5 eV.", "Between 0.5 and 5 eV, a small sphere of it in water absorbs with its most prominent peak at 4.32 eV, where its cross-section for each volume is 51 μm² per μm³ and ε is 0.21 + 7.1i. The sphere's plasmon needs ε₁ near −3.5 and a small ε₂."]}, "run_times": {"this_property": ["r²SCAN single point with independent-particle optics (4 atoms, 1,024 k-points, 61 bands, k·p interpolation between the k-points): 25 s on 4 vCPUs (AMD EPYC)."]}}